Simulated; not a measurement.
{"formula": "HgCd2S3", "space_group": "Cc", "property": "point defect", "of": {"defect": "interstitial S"}, "method": {"name": "HSE06 supercell at one k-point, with the atoms held where r²SCAN+rVV10 left them after a search in PBEsol, and corrected for its size", "program": "VASP 6.6.1, with our DFT code for the band gap and the permittivities, and pydefect 0.10.1 for the correction", "known_error": "This sort of defect wasn't checked systematically, but donors' levels deeper than 0.1 eV were 0.3 eV from measured ones on average, and anion vacancies' 0.5 eV."}, "notes": ["Charges from +4 to −2 were calculated, in a supercell of 48 atoms whose images lie 11.0 Å apart. There, at one mean-value k-point, away from Γ, VASP relaxed 24 defect structures with PBEsol, and then, with r²SCAN+rVV10, the best at each charge that the defect held. A relaxation stops, often at its first step in the second functional, once it is predicted to gain under 4 meV more in the first or 8 meV in the second, and that gain is counted. One that runs out of steps may have up to 50 meV left. The size correction (after Kumagai and Oba) uses a static permittivity of 11.8 to 12.6 by axis.", "VASP then ran HSE06 on four of the defect's structures and on the perfect cell, with the atoms held. Those are the states that were stable in r²SCAN or might become so, and the hybrid hasn't tested any other charge. The valence-band top is the perfect cell's highest level, moved by r²SCAN's step from its k-point to the true top, and the gap of 1.5 eV is HSE06's by our DFT code. These values leave out spin–orbit coupling, which hardly changes the ground state's gap.", "Each charge's spin was chosen in PBEsol, at a k-point that splits degenerate levels, so a higher one may be the true one. Only its likeliest places were calculated, so a lower one may have been missed. Only the nearest neighbours are listed, so longer bonds may be left out.", "The remaining notes are on the crystal's structure and ground state.", "Without spin–orbit coupling, a narrow gap in r²SCAN+rVV10 of a compound of Sb, Te, Hg or Tl can be too wide as well as too narrow."], "caution": "Some of these results are doubtful; see the notes after them.", "values": {"host_band_gap_eV": 1.52, "stable_charges": [2, 1, 0], "transition_levels": [{"charges": "+2/+1", "above_valence_band_eV": 0.45, "below_conduction_band_eV": 1.07}, {"charges": "+1/0", "above_valence_band_eV": 0.59, "below_conduction_band_eV": 0.93}]}, "structure": {"cell": {"a": 7.182, "b": 12.436, "c": 7.188, "beta": 109.53}, "sites": [["Hg", "4a", 0, 0.0841, 0], ["Cd", "4a", 0.0001, 0.25, 0.5002], ["Cd", "4a", 0.4985, 0.0829, 0.5002], ["S", "4a", 0.3729, 0.4159, 0.123], ["S", "4a", 0.3739, 0.2483, 0.6266], ["S", "4a", 0.3774, 0.0837, 0.1266]], "relaxed_in": "r²SCAN+rVV10", "starting_structure": "a calculated one from the Alexandria database"}, "ground_state": {"method": "r²SCAN+rVV10", "program": "our DFT code", "energy_above_hull_meV_per_atom": 18, "magnetic_order": "none"}, "notes_on_the_results": {"notes": ["As the Fermi level rises through the gap, the defect's charge goes from +2 to +1, then 0. (+2/+1) lies 0.45 eV above the valence-band top and 1.07 eV below the conduction-band bottom. (+1/0) lies 0.59 eV above the valence-band top and 0.93 eV below the conduction-band bottom. No negative state was found to be stable in the gap.", "Counting from the valence-band top, the study from r²SCAN+rVV10's energies, in the same gap, has (+2/+1) at 0.32 eV; (+1/0) at 0.60 eV.", "At a charge of 0, it has 1 S at 2.07 Å and 1 Hg at 2.52 Å, and one S atom has moved 1.2 Å away from it. At a charge of +1, with one unpaired electron and 75% of the atoms' spin on two S, it has 1 S at 2.00 Å, and one S atom has moved 0.9 Å away from it. At a charge of +2, it has 2 S at 2.06 to 2.15 Å, and one Cd atom has moved 0.9 Å away from it.", "At a charge of −2 at least one starting structure didn't settle, or rearranged the whole cell, and is left out.", "The charge +1 is stable by only 0.07 eV, which is within this method's error, so it may not be stable at all."]}, "run_times": {"this_property": ["Our DFT code, r²SCAN single point, 2 runs (12 atoms): 10 s (32 k-points) and 32 s (135 k-points) on 4 vCPUs (AMD EPYC).", "Our DFT code, r²SCAN single point with band energies (12 atoms, 84 k-points, bands at 150 k-points): 22 s on 16 vCPUs (AMD EPYC).", "Our DFT code, r²SCAN single point with band energies, 2 runs (12 atoms): 18 s (4×4×4 k-mesh, bands at 4 k-points) and 33 s (84 k-points, bands at 5 k-points) on 4 vCPUs (AMD EPYC).", "Our DFT code, HSE06 single point (12 atoms, 63 k-points): 2.4 min on 16 vCPUs (AMD EPYC).", "Our DFT code, r²SCAN DFPT Γ-point phonons, permittivity and Born charges with their ground state (12 atoms, 84 k-points, 288-point k-mesh for the density and further k-points of its own for the field's response): 5.0 min on 16 vCPUs (AMD EPYC).", "pydefect, finite-size charge corrections, 28 runs: 1 to 3 s each on 4 vCPUs, summing to 57 s.", "Its runs, timed or not, include those on the perfect crystal, and the semilocal search for the defect's structures."]}}